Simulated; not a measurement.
{"formula": "Zr2Ta2Ru", "space_group": "I4/mmm", "property": "electric field gradients and quadrupole couplings", "method": {"name": "r²SCAN", "program": "dft", "known_error": "In our tests on 74 crystals, 83 quadrupole couplings of various elements lay typically 10% from the measured ones, and within 25% four times in five, though small ones can be far off."}, "notes": ["The gradients are for atoms at rest. Vzz is the tensor's principal value of largest size. A coupling is the size of eQVzz/h, for the isotope's tabulated quadrupole moment Q (Stone, IAEA, INDC(NDS)-0833, 2021).", "Spin–orbit coupling is left out, which can move the gradients at and beside Ta. In our tests it moved some heavy elements' by next to nothing, and Bi's in Bi₂Se₃ by over half."], "caution": "Some of these results are doubtful; see the notes after them.", "structure": {"cell": {"a": 3.321, "c": 16.891}, "sites": [["Zr", "4e", 0, 0, 0.4049], ["Ta", "4e", 0, 0, 0.2061], ["Ru", "2a", 0, 0, 0]], "relaxed_in": "r²SCAN", "starting_structure": "a calculated one from the Alexandria database"}, "values": {"sites": {"Zr": {"Vzz_1e21_V_per_m2": -2.39, "asymmetry": 0.0, "isotope": "91Zr", "quadrupole_coupling_size_MHz": 10.2, "highest_NQR_line_MHz": 3.05}, "Ta": {"Vzz_1e21_V_per_m2": 18.8, "asymmetry": 0.0, "isotope": "181Ta", "quadrupole_coupling_size_MHz": 1439, "highest_NQR_line_MHz": 308}, "Ru": {"Vzz_1e21_V_per_m2": -4.81, "asymmetry": 0.0, "Vzz_axis": "along c", "isotope": "101Ru", "quadrupole_coupling_size_MHz": 53.5, "highest_NQR_line_MHz": 16.1}}}, "ground_state": {"method": "r²SCAN", "program": "dft", "energy_above_hull_meV_per_atom": 86, "magnetic_order": "none"}, "notes_on_the_results": {"notes": ["By Löwdin's projections, Ru's d orbitals hold 7.45 electrons, and dxy + dx²−y² − (dxz + dyz)/2 − dz² is 0.00, with z along the axis of Vzz. These counts move charge from anions to cations, so they compare only between sites with like neighbours, and to about 0.03 electron. A positive imbalance makes Vzz more positive, but uneven p orbitals, which aren't counted, often outweigh it.", "At Zr and Ta, a coarser mesh of k-points may change the gradient by up to a quarter, or by 0.04 × 10²¹ V/m² where it is small."]}, "run_times": {"this_property": ["r²SCAN single point with electric field gradients (5 atoms, 5,400 k-points): 12 s on 16 vCPUs (AMD EPYC).", "r²SCAN single point with electric field gradients (5 atoms, 2,048 k-points): 14 s on 4 vCPUs (AMD EPYC).", "r²SCAN single point (5 atoms, 1,125 k-points): 13 s on 4 vCPUs (AMD EPYC).", "Together these used 5.0 vCPU-minutes."]}}